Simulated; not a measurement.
{"formula": "Y3Ru2Ge", "space_group": "P4/mmm", "property": "Mössbauer parameters", "of": {"nucleus": "99Ru"}, "method": {"name": "r²SCAN", "program": "dft", "known_error": "In our tests its isomer shifts missed 11 measured ones by 0.06 mm/s on average, of a range of 1.9."}, "notes": ["The parameters are for atoms at rest. Velocities are for the γ ray of 89.4 keV. The coupling is eQVzz, for the excited level's tabulated quadrupole moment Q of +231 mb (Stone, IAEA, INDC(NDS)-0833, 2021).", "The isomer shift is against Ru metal, from the density at the nucleus by a straight line that is fitted to the measured shifts of 11 sites. Four of those are complex ions, which we calculated in salts of our own choice. We haven't compared this nucleus's calculated couplings with measured ones."], "values": {"sites": {"Ru": {"isomer_shift_mm_per_s": -0.2, "quadrupole_coupling_mm_per_s": 0.22, "Vzz_1e21_V_per_m2": 2.78, "asymmetry": 0, "Vzz_axis": "along c"}}}, "structure": {"cell": {"a": 3.498, "c": 10.065}, "sites": [["Y", "1a", 0, 0, 0], ["Y", "2g", 0, 0, 0.3234], ["Ru", "2h", 0.5, 0.5, 0.1676], ["Ge", "1d", 0.5, 0.5, 0.5]], "relaxed_in": "r²SCAN", "starting_structure": "a guess, made by putting other elements into a known structure and scaling its cell"}, "ground_state": {"method": "r²SCAN", "program": "dft", "energy_above_hull_meV_per_atom": 101, "magnetic_order": "none"}, "notes_on_the_results": {"notes": ["By Löwdin's projections, Ru's d orbitals hold 7.52 electrons, and dxy + dx²−y² − (dxz + dyz)/2 − dz² is +0.04, with z along the axis of Vzz. These counts move charge from anions to cations, so they compare only between sites with like neighbours, and to about 0.03 electron. A positive imbalance makes Vzz more positive, but uneven p orbitals, which aren't counted, often outweigh it."]}, "run_times": {"this_property": ["r²SCAN single point with electric field gradients (6 atoms, 3,240 k-points): 10 s on 16 vCPUs (AMD EPYC).", "r²SCAN single point with electric field gradients (6 atoms, 1,568 k-points): 17 s on 4 vCPUs (AMD EPYC).", "r²SCAN single point (6 atoms, 726 k-points): 14 s on 4 vCPUs (AMD EPYC).", "Together these used 4.7 vCPU-minutes."]}}